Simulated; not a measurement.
{"formula": "HgCd2S3", "space_group": "Cmc2_1", "property": "electronic permittivity and Born charges", "method": {"name": "HSE06 perturbation theory, with the ions held, on the structure from r²SCAN+rVV10", "program": "dft", "known_error": "In our tests of HSE06 on 19 crystals without moments, the electronic permittivity was typically 2% from the measured one, and at worst 35% too low."}, "notes": ["The indices and the reflectance, at normal incidence, hold well below the gap and above the vibrations, and the polarisability is by Clausius and Mossotti's relation. A single permittivity is a mean over directions, and the single index and the reflectance follow from the mean electronic permittivity. The principal indices are listed lowest first, and the birefringence is their spread.", "Tensors have x along a and y in the plane of a and b, and a Born tensor is that of the atom at its site's listed position, with a row for each direction of the field. An element's sites are numbered in the structure's order.", "The structure's stability wasn't tested in HSE06.", "The values leave out spin–orbit coupling.", "The remaining notes are on the crystal's structure and ground state.", "Without spin–orbit coupling, a narrow gap in r²SCAN+rVV10 of a compound of Sb, Te, Hg or Tl can be too wide as well as too narrow."], "caution": "Some of these results are doubtful; see the notes after them.", "structure": {"cell": {"a": 12.447, "b": 7.189, "c": 6.767}, "sites": [["Hg", "4a", 0, 0.1678, 0], ["Cd", "8b", 0.1669, 0.3331, 0.4997], ["S", "4a", 0, 0.1683, 0.6216], ["S", "8b", 0.1679, 0.3351, 0.125]], "relaxed_in": "r²SCAN+rVV10", "starting_structure": "a calculated one from the Alexandria database"}, "values": {"electronic_permittivity": 5.76, "refractive_index": 2.4, "principal_refractive_indices": [2.392, 2.395, 2.413], "birefringence": 0.021, "reflectance_below_the_gap": 0.17, "electronic_polarisability_Å3_per_formula_unit": 22.2, "electronic_permittivity_tensor": [[5.72, 0, 0], [0, 5.74, 0], [0, 0, 5.82]], "born_charges_e": [{"site": "Hg", "mean": 2.53, "tensor": [[2.49, 0, 0], [0, 2.48, 0.11], [0, -0.13, 2.64]]}, {"site": "Cd", "mean": 2.2, "tensor": [[2.18, -0.14, 0.09], [0.12, 2.19, 0.06], [-0.11, -0.06, 2.24]]}, {"site": "S1", "mean": -2.34, "tensor": [[-2.2, 0, 0], [0, -2.33, -0.06], [0, -0.04, -2.5]]}, {"site": "S2", "mean": -2.3, "tensor": [[-2.33, -0.02, -0.06], [-0.09, -2.26, -0.03], [-0.04, -0.01, -2.31]]}]}, "ground_state": {"method": "r²SCAN+rVV10", "program": "dft", "energy_above_hull_meV_per_atom": 17, "magnetic_order": "none"}, "notes_on_the_results": {"notes": ["The DFT code puts the error of ε∞ from its k-points at 0.067, or 1.2% of its mean, which is within the 5% that we allow.", "Where the gap without exact exchange is narrow or closed, as it is here, HSE06's electronic permittivity can be far off."]}, "run_times": {"this_property": ["HSE06 single point (12 atoms, 36 k-points): 50 s on 16 vCPUs (AMD EPYC).", "HSE06 DFPT permittivity and Born charges with their ground state (12 atoms, 36 k-points, 8×8×8 k-mesh for the field's response in a reduced basis, 2×2×2 k-mesh for the exact exchange in that response): 27 min on 32 vCPUs (AMD EPYC).", "Together these used 15 vCPU-hours."]}}